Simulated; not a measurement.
{"reaction": "InCl2(NiPr2) → InCl2 + NiPr2", "what": "Loss of NiPr2 from dichloro(diisopropylamido)indium as a radical, in the gas", "ligands": {"NiPr2": "diisopropylamido"}, "about": "Each species is calculated as one uncharged molecule in vacuum, in its lowest form found, whatever its form in a real solid, liquid or vapour. Molecules are chosen to fill series, and some have never been made.", "series": ["Loss of NiPr2 from MCl2(NiPr2) as a radical, in the gas", "Loss of X from InCl2X as a radical, in the gas", "Loss of NiPr2 from In(NiPr2)Z2 as a radical, in the gas"], "method": {"program": "The DFT code, in Gaussian basis sets, with all electrons and scalar relativity (X2C).", "structures": "Shapes, conformers and spins were searched with the learned potential OrbMol-v2. The lowest few of each spin were then relaxed in PBE0-D3(BJ), which also gave the harmonic vibrations. That used x2c-TZVPPall on C and H, and the energies' basis on other atoms.", "energies": "Single points on those structures, each with a search for lower electronic states, in x2c-TZVPPall (quadruple zeta from K on) with added diffuse functions, and with no counterpoise correction. Open shells are unrestricted, and so is a singlet where that lowers it. Each species has the spin that is lowest in ωB97M-V, which is the main method. ωB97M(2) is a double hybrid.", "CCSD(T)": "On restricted Hartree–Fock orbitals, in x2c-TZVPPall, plus MP2's change on going to x2c-QZVPPall with added diffuse functions. Hf to Hg instead have cc-pwCVTZ-PP and cc-pwCVQZ-PP, with core potentials. The valence is correlated, with any shells just under it, and the rest is frozen. It isn't extrapolated to a complete basis.", "thermal_terms": "An ideal gas at 1 bar, of rigid rotors with PBE0-D3(BJ)'s unscaled harmonic vibrations. The entropy of modes under about 100 cm⁻¹ is damped by Grimme's formula. Only one conformer counts, so entropies and free energies of floppy molecules are rough. All the methods share these terms, and the spin–orbit shift.", "charges_and_bond_orders": "Intrinsic charges and spin populations come from the DFT code's own form of intrinsic atomic orbitals, and bond orders are Wiberg–Mayer indices in similar orbitals.", "spin_orbit_coupling": "Its shift is that of self-consistent two-component PBE0, in a triple-zeta basis with spin–orbit core potentials on heavy atoms. A light degenerate radical has its first-order lowering instead, and a free F, Cl or Br atom has its hydride's shift plus that lowering (an atom's from the DFT code's built-in PBE atom)."}, "check_against_measurements": "This reaction counts as unchecked, as the check had too few cases like it. On 36 measured main-group bond enthalpies (nearly all to H, halogens or alkyls, and none of them to Ga or In), ωB97M-V is off by a mean of 10 kJ/mol (3.1%), and passes the marks that were set beforehand.", "check_of_the_search": "Of 139 random reactions that were searched again, with 2.5 times the effort and other random starts, 0 of 263 species and 2 of 32 saddles came out over 4 kJ/mol lower. The largest fall in a barrier was 41 kJ/mol (13%). The reaction enthalpies moved by a mean of 0.1 kJ/mol (0.04%). That leaves out 1 whose repeat hadn't ended.", "products_less_reactants": {"enthalpy_at_298_K_kJ_per_mol": {"ωB97M-V": 237.7, "PBE0-D3(BJ)": 220.1, "r²SCAN-D4": 207.0, "ωB97M(2)": 245.3, "CCSD(T)": 243.4}, "agreement": "The 5 values agree on its sign. They span 38 kJ/mol, or 16% of ωB97M-V's.", "its_parts_kJ_per_mol": {"ωB97M-V electronic energy": 246.4, "spin–orbit shift": 0.1, "PBE0-D3(BJ) zero-point energy": -8.8, "heating to 298 K": 0.0}, "PBE0-D3(BJ)_entropy_at_298_K_J_per_mol_K": 189, "ωB97M-V_Gibbs_energy_at_1_bar_kJ_per_mol": {"298 K": 182, "500 K": 141, "700 K": 101}, "D3(BJ)_dispersion's_part_of_PBE0's_value_kJ_per_mol": 21.7}, "the_broken_bond_in_PBE0-D3(BJ)": {"ligand": "NiPr2", "distances_Å": {"In–N": 2.004}, "bond_order": 0.94, "relaxed_force_constant_N_per_m": 262, "ligand's_intrinsic_charge_e": -0.23, "ligand's_Bader_charge_e": -0.41, "electronic_energy_to_part_the_unrelaxed_fragments_kJ_per_mol": 245, "their_relaxation_afterwards_kJ_per_mol": {"the rest": -3, "the ligand": -14}}, "ceilings_on_the_rate": {"method": "A rough ceiling, as no path was searched: the equilibrium constant, times the rate at which the two products would rejoin if every collision of hard spheres 5 Å across did so, and at most kT/h. A barrier to rejoining, a change of spin or the need to line up makes the real rate lower, perhaps by powers of ten. It's the forward rate alone, in the high-pressure limit, so a small molecule at a reactor's pressure can be far slower, and a surface far faster. The rates aren't checked against measurements, and an error of 10 kJ/mol changes one 8-fold at 300 °C. The methods share their entropies, whose error can be tenfold too, and isn't in the spread.", "200 °C": {"log10_of_the_rate_per_s": {"ωB97M-V": -6.5, "PBE0-D3(BJ)": -4.6, "r²SCAN-D4": -3.1, "ωB97M(2)": -7.3, "CCSD(T)": -7.1}, "spread_across_methods_in_powers_of_ten": 4.2, "in_ωB97M-V": {"set_by": "the products' parting", "ΔH_kJ_per_mol": 236, "log10_of_the_prefactor_of_exp(−ΔH/RT)_per_s": 19.5}}, "300 °C": {"log10_of_the_rate_per_s": {"ωB97M-V": -1.9, "PBE0-D3(BJ)": -0.3, "r²SCAN-D4": 0.9, "ωB97M(2)": -2.6, "CCSD(T)": -2.4}, "spread_across_methods_in_powers_of_ten": 3.5, "in_ωB97M-V": {"set_by": "the products' parting", "ΔH_kJ_per_mol": 234, "log10_of_the_prefactor_of_exp(−ΔH/RT)_per_s": 19.5}}, "400 °C": {"log10_of_the_rate_per_s": {"ωB97M-V": 1.3, "PBE0-D3(BJ)": 2.7, "r²SCAN-D4": 3.7, "ωB97M(2)": 0.8, "CCSD(T)": 0.9}, "spread_across_methods_in_powers_of_ten": 3.0, "in_ωB97M-V": {"set_by": "the products' parting", "ΔH_kJ_per_mol": 233, "log10_of_the_prefactor_of_exp(−ΔH/RT)_per_s": 19.4}}}, "species": [{"species": "InCl2(NiPr2)", "name": "dichloro(diisopropylamido)indium", "formula": "C6H14Cl2InN", "spin": "singlet", "starts_relaxed": {"by the learned potential": 32, "by DFT, until clearly higher": 3}, "in_PBE0-D3(BJ)": {"bonds_to_the_centre": [{"ligand": "Cl", "count": 2, "distances_Å": {"In–Cl": 2.319}, "bond_order": 0.89, "relaxed_force_constant_N_per_m": 206, "ligand's_intrinsic_charge_e": -0.37}, {"ligand": "NiPr2", "count": 1, "distances_Å": {"In–N": 2.004}, "bond_order": 0.94, "relaxed_force_constant_N_per_m": 262, "ligand's_intrinsic_charge_e": -0.23}], "angles_degrees": {"Cl–In–Cl": [111], "Cl–In–N": [121, 128]}, "centre's_charge_e": {"intrinsic": 0.98, "Bader": 1.59}, "dipole_moment_D": 4.14, "highest_filled_level_eV": -6.61, "orbital_gap_eV": 4.81, "zero_point_energy_kJ_per_mol": 515.9, "entropy_at_298_K_J_per_mol_K": 513, "strongest_harmonic_infrared_bands_[cm⁻¹,km/mol]": [[365, 70], [1200, 50], [1224, 82], [3121, 87], [3132, 64]], "atoms_Å": "In 0.000 0.000 0.000; Cl 1.134 1.026 -1.744; Cl 0.172 1.267 1.942; C -0.132 -3.484 -1.458; C -1.250 -2.468 -1.260; C -1.405 -1.585 -2.482; N -1.096 -1.677 -0.046; C -1.397 -2.360 1.212; C -0.166 -2.619 2.071; C -2.464 -1.610 1.997; H -0.318 -4.109 -2.335; H -0.034 -4.141 -0.593; H 0.822 -2.969 -1.604; H -2.192 -3.022 -1.138; H -1.624 -2.189 -3.363; H -2.219 -0.871 -2.345; H -0.487 -1.030 -2.697; H -1.812 -3.335 0.928; H -0.420 -3.204 2.957; H 0.264 -1.676 2.423; H 0.598 -3.159 1.509; H -2.737 -2.152 2.905; H -3.359 -1.471 1.390; H -2.097 -0.625 2.298"}}, {"species": "InCl2", "name": "indium dichloride", "formula": "Cl2In", "spin": "doublet", "⟨S²⟩_in_ωB97M-V": 0.755, "starts_relaxed": {"by the learned potential": 8, "by DFT, until clearly higher": 3}, "in_PBE0-D3(BJ)": {"bonds_to_the_centre": [{"ligand": "Cl", "count": 2, "distances_Å": {"In–Cl": 2.352}, "bond_order": 0.95, "relaxed_force_constant_N_per_m": 178, "ligand's_intrinsic_charge_e": -0.36}], "angles_degrees": {"Cl–In–Cl": [119]}, "centre's_charge_e": {"intrinsic": 0.72, "Bader": 1.12}, "centre's_intrinsic_spin_population": 0.67, "dipole_moment_D": 2.57, "highest_filled_level_eV": -7.11, "orbital_gap_eV": 2.65, "zero_point_energy_kJ_per_mol": 4.5, "entropy_at_298_K_J_per_mol_K": 312, "strongest_harmonic_infrared_bands_[cm⁻¹,km/mol]": [[320, 19], [349, 82]], "atoms_Å": "In 0.000 0.000 0.000; Cl -2.211 -0.617 0.513; Cl 1.285 -1.389 -1.397"}}, {"species": "NiPr2", "name": "diisopropylaminyl radical", "formula": "C6H14N", "smiles": "CC(C)[N]C(C)C", "spin": "doublet", "⟨S²⟩_in_ωB97M-V": 0.754}], "run_times": ["search over shapes, conformers and spins, with the learned potential OrbMol-v2, 3 runs (3 to 24 atoms): 12 to 229 s each on 4 vCPUs (AMD EPYC).", "PBE0-D3(BJ) relaxations and vibrations, in the DFT code (24 atoms): 454 s on 16 vCPUs (AMD EPYC).", "single points in four functionals, with PBE0's charges and bond orders, in the DFT code (24 atoms): 155 s on 16 vCPUs (AMD EPYC).", "PBE0-D3(BJ) relaxations and vibrations, in the DFT code (3 atoms): 102 s on 4 vCPUs (AMD EPYC).", "single points in four functionals, with PBE0's charges and bond orders, in the DFT code (3 atoms): 43 s on 4 vCPUs (AMD EPYC).", "PBE0-D3(BJ) relaxations and vibrations, in the DFT code (21 atoms): 71 s on 8 vCPUs (AMD EPYC).", "single points in four functionals, with PBE0's charges and bond orders, in the DFT code (21 atoms): 65 s on 8 vCPUs (AMD EPYC).", "PBE0 single points without and with spin–orbit coupling, in the DFT code, 2 runs (21 to 24 atoms): 48 to 93 s each on 8 vCPUs (AMD EPYC).", "CCSD(T) in a triple-zeta basis, and MP2 in a quadruple-zeta one, in the DFT code (24 atoms): 32 s on one H200.", "PBE0 single points without and with spin–orbit coupling, in the DFT code (3 atoms): 23 s on 4 vCPUs (AMD EPYC).", "CCSD(T) in a triple-zeta basis, and MP2 in a quadruple-zeta one, in the DFT code (3 atoms): 14 s on 8 vCPUs (AMD EPYC).", "CCSD(T) in a triple-zeta basis, and MP2 in a quadruple-zeta one, in the DFT code, in which at least one calculation stopped for want of memory (21 atoms): 104 s on 16 vCPUs (AMD EPYC).", "CCSD(T) in a triple-zeta basis, and MP2 in a quadruple-zeta one, in the DFT code (21 atoms): 586 s on 32 vCPUs (AMD EPYC).", "PBE0-D3(BJ) single points of the two unrelaxed fragments, in the DFT code (21 atoms): 12 s on 8 vCPUs (AMD EPYC)."]}